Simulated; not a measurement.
{"formula": "Cs2SrH2Cl2", "space_group": "I4/mmm", "property": "relaxed structure and formation energy", "method": {"name": "r²SCAN+rVV10", "program": "dft"}, "notes": ["A learned potential took the relaxation's first steps, and DFT finished it. No distortion of lower symmetry was looked for, except any that an order of spins or orbitals brings, so the crystal may be unstable against one.", "The hull is built from a list of measured and predicted phases of these elements, in the same method. Most of those were relaxed by a learned potential and then loosely by DFT, which in a few left the potential's cell as it was.", "The formation energy leaves out zero-point energy, which matters with so much hydrogen.", "Our list of phases has no other structure of this formula, so none was compared.", "The gap in r²SCAN+rVV10 is typically 20 to 30% too narrow, by our tests."], "values": {"formation_energy_eV_per_atom": -1.559, "energy_above_hull_meV_per_atom": 74, "cohesive_energy_eV_per_atom": 3.1, "band_gap_eV": 4.06, "gap_is_direct": true, "least_direct_gap_eV": 4.06, "density_g_per_cm3": 3.37, "volume_Å3_per_atom": 29.99, "magnetic_order": "none", "dimensions_of_bonding": 3, "is_polar": false, "nearest_neighbours_Å": {"Sr–H": 2.45, "Sr–Cl": 2.88, "Cs–Cl": 3.44}, "neighbours": {"Cs": "5 Cl (1 at 3.44 and 4 at 3.49 Å) and 4 H at 3.45 Å", "Sr": "4 H at 2.45 Å and 2 Cl at 2.88 Å (Cl–Sr–Cl 180°) [SrH₄Cl₂ octahedron]", "H": "2 Sr at 2.45 Å (180° apart) and 4 Cs at 3.45 Å", "Cl": "1 Sr at 2.88 Å and 5 Cs (1 at 3.44 and 4 at 3.49 Å)"}, "lowest_mixture_of_other_formulas": [{"formula": "CsCl", "space_group": "Pm-3m", "share_of_atoms": 0.571, "formation_energy_eV_per_atom": -2.341, "structure_is_from": "the Materials Project"}, {"formula": "SrH2", "space_group": "Pnma", "share_of_atoms": 0.429, "formation_energy_eV_per_atom": -0.687, "structure_is_from": "the Materials Project"}], "energy_above_that_mixture_meV_per_atom": 74}, "structure": {"cell": {"a": 4.898, "c": 17.503}, "sites": [["Cs", "4e", 0, 0, 0.3612], ["Sr", "2a", 0, 0, 0], ["H", "4c", 0, 0.5, 0], ["Cl", "4e", 0, 0, 0.1647]], "relaxed_in": "r²SCAN+rVV10", "before_relaxation": {"source": "a calculated one from the Alexandria database", "space_group": "I4/mmm", "cell": {"a": 4.971, "c": 17.907}, "sites": [["Cs", "4e", 0, 0, 0.3604], ["Sr", "2a", 0, 0, 0], ["H", "4c", 0, 0.5, 0], ["Cl", "4e", 0, 0, 0.1623]]}}, "notes_on_the_results": {"notes": ["Through its 4 H and 2 Cl, Sr shares corners with 4 Sr (Sr–H–Sr 180°). That count leaves out Cs.", "The formation energy is relative to bcc Cs, fcc Sr (ferromagnetic in r²SCAN+rVV10, unlike the real metal; the moments lower that metal by about 8 meV per Sr atom), H₂ molecules and Cl₂ molecules.", "No moments survive from a start with parallel spins.", "The band gap is direct, at the zone-boundary point k = (0.5, 0.5, 0). The valence bands are as high at the zone-boundary point k = (0.5, 0, 0.5), to within 0.01 eV. Here k is in the reciprocal axes of the conventional cell."], "on_the_method": {"known_error": "On compounds with a large volume per atom in our tests, it missed measured formation enthalpies by 0.06 eV per atom and volumes by 1.7% on average. Its competing phases and elements may have used any of our builds. Put on one zero, their energies agreed within 0.13 meV per atom in nine of ten, but about one magnetic run in fifty ended in another state."}}, "run_times": {"relaxation_and_ground_state": ["The learned potential PET-MAD, first guess at the structure, which DFT may not use (7 atoms): 15 s on 4 vCPUs (Intel Xeon).", "r²SCAN+rVV10 single point, 2 runs (7 atoms): 13 s (243 k-points) and 14 s (75 k-points, spin-polarised) on 4 vCPUs (Intel Xeon).", "r²SCAN+rVV10 relaxation (7 atoms, 75 k-points, 5 steps): 19 s on 4 vCPUs (Intel Xeon).", "r²SCAN+rVV10 single point with band energies, 3 runs (7 atoms, 75 k-points): from 10 s (bands at 10 k-points) to 42 s (bands at 50 k-points) on 4 vCPUs (Intel Xeon), summing to 78 s.", "Together these used 9.3 vCPU-minutes."]}}